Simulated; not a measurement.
{"formula": "Ba2ZnAs2", "space_group": "Ibam", "property": "large polarons", "method": {"name": "r²SCAN+rVV10, by Fröhlich's model and Feynman's solution of it, from the band masses, the Born charges and the vibrations at Γ, with the response to a field in r²SCAN", "program": "dft", "known_error": "In our tests on six simple semiconductors and halides, the electrons' coupling lay within 20% of the value that follows from measurements in five (listed by Devreese, arXiv:cond-mat/0004497) and was half of it in CuCl (whose measured phonon we took from memory), and holes, edges of d or f bands and compounds of Pb, Bi or Po weren't tested."}, "notes": ["Spin–orbit coupling is left out. Where the edge is made of the p, d or f levels of As, it can change a mass severalfold, and the other values change with the mass.", "Masses are in electron masses, at the polar phonons' energy from each band edge, and α is the Fröhlich coupling. The model leaves out short-range forces, which can trap a carrier whatever its α.", "Here k is in the reciprocal vectors of the cell that is given."], "caution": "Some of these results are doubtful; see the notes after them.", "values": {"electron_frohlich_coupling": 1.13, "electron_polaron_binding_meV": 24, "electron_polaron_mass_m_e": 0.6, "hole_frohlich_coupling": null, "hole_polaron_binding_meV": null, "hole_polaron_mass_m_e": null, "mean_longitudinal_polar_phonon_meV": 21}, "structure": {"cell": {"a": 6.873, "b": 13.428, "c": 6.545}, "sites": [["Ba", "8j", 0.1959, 0.3609, 0], ["Zn", "4a", 0, 0, 0.25], ["As", "8j", 0.2012, 0.1074, 0]], "relaxed_in": "r²SCAN+rVV10", "starting_structure": "a measured one from the Crystallography Open Database"}, "ground_state": {"method": "r²SCAN+rVV10", "program": "dft", "energy_above_hull_meV_per_atom": 0, "magnetic_order": "none"}, "notes_on_the_results": {"notes": ["ε∞ is 9.04 and ε₀ is 19.8, and 1/ε∞ − 1/ε₀, as a mean over directions, is 0.0600. The longitudinal polar modes that screen most lie between 15 and 25 meV.", "Electrons, at the zone-boundary point k = (0, 1, 0): the conductivity mass is 0.48, and α uses ⟨√m⟩² = 0.53. Summed over the polar modes, α is 1.13, and with a mean phonon of 21 meV the length √(ħ/2mω) is 18.5 Å. The polaron is bound by 24.0 meV, and its mass is 0.60. With the band's anisotropy, the coupling is taken to add to the polaron's mass as α = 1.27 would in a round band. By direction and band, the masses run from about 0.27 to 1.1 or more, so one mass stands for them only roughly.", "Holes, at a point near k = (0.38, 0, 0): the conductivity mass is 0.44, and α uses ⟨√m⟩² = 0.91. Summed over the polar modes, α is 1.49, and with a mean phonon of 21 meV the length √(ħ/2mω) is 14.2 Å. The polaron is bound by 31.6 meV, and its mass is 0.72. With the band's anisotropy, the coupling is taken to add to the polaron's mass as α = 2.44 would in a round band. By direction and band, the masses run from about 0.16 to 7.1 or more, so one mass stands for them only roughly. None of these numbers for the holes counts as a value, since in r²SCAN+rVV10 another valley at a point near k = (0, 1, 0.18), or a flat stretch of the band, lies within 0.05 eV of their edge, and the model leaves that out.", "With so narrow a calculated gap, ε∞ and a light band's mass can be far off, and the polarons' values with them.", "The remaining notes are on the crystal's structure and ground state.", "Learned potentials relaxed some other structures of this formula and put them higher, and DFT didn't calculate them, so one may still be lower.", "At its size, the gap in r²SCAN+rVV10 is typically 20 to 40% too narrow, by our tests, and can be under half the real one."]}, "run_times": {"this_property": ["r²SCAN+rVV10 finite-difference Γ-point phonons with their ground state (10 atoms, 75 k-points): 37 s on 16 vCPUs (AMD EPYC).", "r²SCAN DFPT permittivity and Born charges with their ground state (10 atoms, 75 k-points, 400-point k-mesh for the density and further k-points of its own for the field's response): 78 s on 16 vCPUs (AMD EPYC).", "r²SCAN+rVV10 single point with band energies, 3 runs (10 atoms, 75 k-points): from 6 s (bands at 38 k-points) to 11 s (bands at 99 k-points) on 16 vCPUs (AMD EPYC), summing to 25 s.", "r²SCAN+rVV10 single point with band energies, 3 runs (10 atoms, 75 k-points): from 9 s (bands at 15 k-points) to 13 s (bands at 28 k-points) on 4 vCPUs (AMD EPYC), summing to 32 s.", "Together these used 39 vCPU-minutes."]}}